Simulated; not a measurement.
{"formula": "CoPtF6", "space_group": "P-31c", "property": "magnetic ground state among collinear orders", "method": {"name": "r²SCAN+U (U = 2.3 eV on Co)", "program": "dft", "known_error": "On oxides and halides with a U in our tests, it told rightly whether a magnet has a net moment or is an antiferromagnet in 158 of 184, missed measured ordered moments by 0.3 μB on average, and gave an order to 10 of 11 that really have none. Its competing phases and elements may have used any of our builds. Put on one zero, their energies agreed within 0.13 meV per atom in nine of ten, but about one magnetic run in fifty ended in another state."}, "notes": ["The moments are spins alone, and a site's is that within a sphere whose radius is about 0.4 of its atom's shortest bond.", "The values with spin–orbit coupling rest on a further run, with no atom moved and the spins started along c. All the others leave it out.", "In our tests on five chlorides and bromides, the gap in r²SCAN with a U was up to 1.5 eV too narrow. We have tested no fluoride, whose gap may be several eV too narrow."], "caution": "Some of these results are doubtful; see the notes after them.", "values": {"magnetic_order": "ferromagnetic", "kind_of_order_is_decided_in_this_method": false, "net_moment_μB_per_formula_unit": 3.0, "magnetisation_T": 0.36, "site_moments_μB": {"Co": 2.64}, "with_spin_orbit": {"sizes_of_spin_moments_μB": {"Co": 2.64}, "net_spin_moment_μB_per_formula_unit": 2.99}, "without_it_on_the_same_k_points": {"sizes_of_spin_moments_μB": {"Co": 2.64}, "net_spin_moment_μB_per_formula_unit": 3.0}, "list_of_orders": [{"order": "parallel spins", "energy_meV_per_magnetic_atom": 0}, {"order": "spins opposed in 2/3 of the Co–Co pairs at 4.91 Å and 2/3 at 5.41 Å", "energy_meV_per_magnetic_atom": 0.5}, {"order": "spins opposed in 2/3 of the Co–Co pairs at 4.91 Å and half at 5.41 Å", "energy_meV_per_magnetic_atom": 0.8}, {"order": "spins opposed in none of the Co–Co pairs at 4.91 Å and half at 5.41 Å", "energy_meV_per_magnetic_atom": 0.9}]}, "structure": {"cell": {"a": 4.906, "c": 9.219}, "sites": [["Co", "2c", "1/3", "2/3", 0.25], ["Pt", "2b", 0, 0, 0], ["F", "12i", 0.0005, 0.325, 0.122]], "relaxed_in": "r²SCAN+U (U = 2.3 eV on Co)", "starting_structure": "a calculated one from the Alexandria database"}, "ground_state": {"method": "r²SCAN+U", "program": "dft", "energy_above_hull_meV_per_atom": 11}, "notes_on_the_results": {"notes": ["By their coarse meshes of k-points, the list's energies can be several meV off.", "The crystal lies 11 meV per atom above another structure of this formula, a measured one (COD 1536613) in space group R-3.", "The magnetic order is undecided, since the lowest states are too close to rank with confidence. One of them has opposed spins and no net moment, and the values are for another.", "This is the lowest state found from seven collinear starts. The list's distances and energies, per Co, are from rougher runs with fewer k-points, on the structure relaxed from parallel spins. With the full k-points, and relaxed only where that promised a gain, the best other state lies 0.5 meV per Co higher. In the rougher runs, an opposed order at +1.1 meV per Co has a gap in r²SCAN+U that is 0.10 eV wider than parallel spins'. The list leaves out further states, from +1.1 up.", "The electrons with a U may settle in several states, and this is the lowest that a search found in this cell."]}}